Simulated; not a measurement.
{"formula": "BaMg9In2", "space_group": "I4_1/amd", "property": "optical response and colour of a metal", "method": {"name": "r²SCAN", "program": "dft", "known_error": "In our tests on 21 metals, its reflectance near 633 nm missed the measured one by 4 percentage points in the median, but by 19 to 28 in copper, TiN and AuAl₂, and in an earlier test by 38 in VN."}, "notes": ["The spectrum is that of independent particles, without local fields or spin–orbit coupling. The free electrons' damping isn't calculated, but taken as 0.1 eV. The transitions between bands are smeared by 0.1 eV, and their lifetimes, which would smooth peaks and dips, are left out.", "A reflectance is a flat surface's at normal incidence, and the colour is that of its mirror reflection in daylight. They and ε are means over polarisations. The film is free-standing and has that mean ε, and the sunlight is AM1.5G. The sphere is far smaller than the wavelength, and a value for a range is a mean over photon energy.", "The lowest plasmon is taken as the first energy at which ε₁ rises through zero with an ε₂ under 2, or under 5 if that zero is sharp. The strongest peak of energy loss can lie far higher. Over 8 eV ε₁ often grazes zero, so the plasmon can be many eV wide, and another zero could have counted. Its energy hasn't been tested against measurement."], "structure": {"origin_choice": 2, "cell": {"a": 12.331, "c": 8.017}, "sites": [["Ba", "4a", 0, 0.75, 0.125], ["Mg", "4b", 0, 0.25, 0.375], ["Mg", "32i", 0.1237, 0.0464, 0.1826], ["In", "8d", 0, 0, 0.5]], "relaxed_in": "r²SCAN", "starting_structure": "a calculated one from the Alexandria database"}, "values": {"unscreened_plasma_energy_of_free_electrons_eV": 3.04, "least_unscreened_plasma_energy_over_polarisations_eV": 2.62, "polarisation_of_plasmon_and_onset": "along c", "lowest_plasmon_eV": 10.44, "interband_onset_eV": null, "reflectance_percent": {"450 nm": 78, "550 nm": 75, "633 nm": 74, "650 nm": 74}, "permittivity_at_633_nm": {"ε1": -20, "ε2": 25}, "interband_ε2": {"0.5 eV": 80, "0.75 eV": 64, "1 eV": 62, "1.25 eV": 61, "1.5 eV": 44, "2 eV": 24, "3 eV": 7.0, "5 eV": 1.6}, "plasmonic_quality_−ε1/ε2_at_633_nm": 0.78, "colour_CIELAB": {"L*": 90, "a*": 0, "b*": -2, "C*": 2}, "sunlight_absorbed_by_an_opaque_piece_percent": 26, "daylight_through_a_10_nm_film_percent": 17, "width_of_hyperbolic_range_eV": 0.0, "absorption_of_a_small_sphere_in_water_um2_per_um3": {"400 to 700 nm": 10, "700 to 1350 nm": 2.7}, "mean_interband_ε2_from_800_to_2500_nm": 61}, "ground_state": {"method": "r²SCAN", "program": "dft", "energy_above_hull_meV_per_atom": 12, "magnetic_order": "none"}, "notes_on_the_results": {"notes": ["The free electrons' plasma energy is 3.04 eV (2.6 across c and 3.7 along c). The plasmon is given for light polarised along c, where the crystal conducts best. With the transitions between bands, the lowest plasmon lies at 10.44 eV, where that polarisation's ε₁ rises through zero and ε₂, with the free electrons' part, is 0.09.", "For light polarised along c, the ε₂ of the transitions between bands is already over 1 at 0.3 eV, the lowest energy that is looked at, so no onset is given. A clear window, in which it stays under 1 just above the plasmon, is looked for only where the plasmon lies under 5 eV.", "The absorption of a small sphere of it in water has no strong, clear peak between 0.5 and 5 eV, but rises to 297 μm² per μm³ by 5 eV. The sphere's plasmon needs ε₁ near −3.5 and a small ε₂.", "From 0.49 eV to 0.97 eV, ε₁ is negative for one polarisation and positive for another. But to count as hyperbolic it has to be larger in size than ε₂ in both, and no such range is 0.05 eV wide. Within that stretch it comes nearest at 0.68 eV, where ε is 9.3 + 77i across c and −29 + 54i along c."]}, "run_times": {"this_property": ["r²SCAN single point with independent-particle optics (24 atoms, 96 k-points, 48-point k-mesh for the optics, 306 bands, k·p interpolation between the k-points): 62 s on 16 vCPUs (AMD EPYC)."]}}